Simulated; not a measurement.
{"series": "GaN with 16 X on cation sites, in a cell of 48 formula units, as a film at -3% strain", "what_changes": "the element X", "about": "These values are gathered from the members' own records, and the series may have further members that aren't given here. A pair of members is compared in the methods that have both. The methods disagree on it if two put it in opposite orders, each by more than any stated margin, and it's otherwise too close to tell if one is within that margin. Signs are counted likewise. A percentage is null where the mean size is within the margin. Agreement between methods doesn't show that they're right.", "quantities": [{"quantity": "the wurtzite phase's gap, in eV", "methods_and_checks": ["DFT, from structures that the learned potential PET-MAD proposed. Each semilocal functional has its own relaxations, and any other method is a single point on those of r²SCAN+rVV10. A film is a bulk cell, strained from its own composition's stress-free wurtzite phase. The gap counts a defect's level. The nearest checks against measurements follow. The HSE06 gap, against AlScN, AlBN, AlYN and ZnMgO films: 12% off on 13 values (mark 10%); the changes are 39% off; 7 of 8 go the right way. This missed our marks."], "members": [{"member": "Sc", "r²SCAN+rVV10": 3.13, "r²SCAN": 3.13, "PBEsol": 2.67, "LDA": 2.86, "HSE06": 3.97}, {"member": "Y", "r²SCAN+rVV10": 2.29, "r²SCAN": 2.31, "PBEsol": 1.89, "LDA": 2.02, "HSE06": 3.11}, {"member": "Gd", "r²SCAN+rVV10": 2.15, "r²SCAN": 2.16, "PBEsol": 1.74, "LDA": 1.88, "HSE06": 2.94}, {"member": "La", "r²SCAN+rVV10": 1.61, "r²SCAN": 1.63, "PBEsol": 1.2, "LDA": 1.31, "HSE06": 2.38}, {"member": "Lu", "r²SCAN+rVV10": 2.58, "r²SCAN": 2.59, "PBEsol": 2.14, "LDA": 2.33, "HSE06": 3.4}, {"member": "In", "r²SCAN+rVV10": 1.3, "r²SCAN": 1.31, "PBEsol": 0.9, "LDA": 1.06, "HSE06": 2.14}], "agreement": {"margin": 0.03, "all methods": {"on_each_member's_sign": {"agree": 6, "disagree": 0}, "on_each_pair's_order": {"agree": 15, "disagree": 0}}, "r²SCAN against r²SCAN+rVV10": {"on_each_member's_sign": {"agree": 6, "disagree": 0}, "on_each_pair's_order": {"agree": 15, "disagree": 0}, "mean_difference": 0.0117, "mean_absolute_difference_as_percent_of_the_mean_size": 0.5, "mean_absolute_difference_in_changes_between_members_as_percent_of_their_mean_size": 1.1}, "PBEsol against r²SCAN+rVV10": {"on_each_member's_sign": {"agree": 6, "disagree": 0}, "on_each_pair's_order": {"agree": 15, "disagree": 0}, "mean_difference": -0.42, "mean_absolute_difference_as_percent_of_the_mean_size": 19.3, "mean_absolute_difference_in_changes_between_members_as_percent_of_their_mean_size": 3.4}, "LDA against r²SCAN+rVV10": {"on_each_member's_sign": {"agree": 6, "disagree": 0}, "on_each_pair's_order": {"agree": 15, "disagree": 0}, "mean_difference": -0.267, "mean_absolute_difference_as_percent_of_the_mean_size": 12.3, "mean_absolute_difference_in_changes_between_members_as_percent_of_their_mean_size": 3.0}, "HSE06 against r²SCAN+rVV10": {"on_each_member's_sign": {"agree": 6, "disagree": 0}, "on_each_pair's_order": {"agree": 15, "disagree": 0}, "mean_difference": 0.813, "mean_absolute_difference_as_percent_of_the_mean_size": 37.4, "mean_absolute_difference_in_changes_between_members_as_percent_of_their_mean_size": 4.1}}}, {"quantity": "the barrier to uniform reversal by the layered hexagonal structure, in meV per formula unit", "methods_and_checks": ["DFT, from structures that the learned potential PET-MAD proposed. Each semilocal functional has its own relaxations, and any other method is a single point on those of r²SCAN+rVV10. A film is a bulk cell, strained from its own composition's stress-free wurtzite phase. A barrier is its top over the starting state, so it leaves out the larger climb from any lower structure on the way. Barriers have no measured values. The nearest checks against measurements follow, for r²SCAN+rVV10. The steepest slope of a uniform reversal's energy against its polarisation, in stress-free cells, against alloy films' coercive fields: 4.0 times as large on 9 values (mark 50%). This missed our marks. In clamped AlScN it's 6 times. Films switch by nuclei and moving walls. That slope's relative changes, against those of coercive fields: the changes are 39% off; 12 of 14 go the right way. This met our marks."], "members": [{"member": "Sc", "r²SCAN+rVV10": 511.6, "r²SCAN": 499.5, "PBEsol": 484.5, "LDA": 507.3, "HSE06": 507.7}, {"member": "Y", "r²SCAN+rVV10": 433.6, "r²SCAN": 415.3, "PBEsol": 410.0, "LDA": 434.3, "HSE06": 420.9}, {"member": "Gd", "r²SCAN+rVV10": 431.3, "r²SCAN": 411.8, "PBEsol": 406.6, "LDA": 430.7, "HSE06": 418.6}, {"member": "La", "note": "No value, as the reversed state had 1 of its 24 columns turn back."}, {"member": "Lu", "r²SCAN+rVV10": 483.5, "r²SCAN": 466.5, "PBEsol": 457.6, "LDA": 484.0, "HSE06": 474.4}, {"member": "In", "r²SCAN+rVV10": 630.3, "r²SCAN": 601.7, "PBEsol": 594.3, "LDA": 632.4, "HSE06": 607.5}], "agreement": {"margin": 2.0, "all methods": {"on_each_member's_sign": {"agree": 5, "disagree": 0}, "on_each_pair's_order": {"agree": 10, "disagree": 0}}, "r²SCAN against r²SCAN+rVV10": {"on_each_member's_sign": {"agree": 5, "disagree": 0}, "on_each_pair's_order": {"agree": 10, "disagree": 0}, "mean_difference": -19.1, "mean_absolute_difference_as_percent_of_the_mean_size": 3.8, "mean_absolute_difference_in_changes_between_members_as_percent_of_their_mean_size": 7.5}, "PBEsol against r²SCAN+rVV10": {"on_each_member's_sign": {"agree": 5, "disagree": 0}, "on_each_pair's_order": {"agree": 10, "disagree": 0}, "mean_difference": -27.5, "mean_absolute_difference_as_percent_of_the_mean_size": 5.5, "mean_absolute_difference_in_changes_between_members_as_percent_of_their_mean_size": 5.7}, "LDA against r²SCAN+rVV10": {"on_each_member's_sign": {"agree": 5, "disagree": 0}, "on_each_pair's_order": {"agree": 10, "disagree": 0}, "mean_difference": -0.32, "mean_absolute_difference_as_percent_of_the_mean_size": 0.3, "mean_absolute_difference_in_changes_between_members_as_percent_of_their_mean_size": 3.0}, "HSE06 against r²SCAN+rVV10": {"on_each_member's_sign": {"agree": 5, "disagree": 0}, "on_each_pair's_order": {"agree": 10, "disagree": 0}, "mean_difference": -12.2, "mean_absolute_difference_as_percent_of_the_mean_size": 2.5, "mean_absolute_difference_in_changes_between_members_as_percent_of_their_mean_size": 8.7}}}, {"quantity": "the barrier on the lowest free path found, in meV per formula unit", "methods_and_checks": ["DFT, from structures that the learned potential PET-MAD proposed. Each semilocal functional has its own relaxations, and any other method is a single point on those of r²SCAN+rVV10. A film is a bulk cell, strained from its own composition's stress-free wurtzite phase. A barrier is its top over the starting state, so it leaves out the larger climb from any lower structure on the way. On a free path the rows of atoms needn't reverse in step, so its barrier depends on the cell's size. The main method is r²SCAN+rVV10. The other methods have only the saddle that is highest in the main one. Barriers have no measured values. The nearest checks against measurements follow, for r²SCAN+rVV10. The steepest slope of a uniform reversal's energy against its polarisation, in stress-free cells, against alloy films' coercive fields: 4.0 times as large on 9 values (mark 50%). This missed our marks. In clamped AlScN it's 6 times. Films switch by nuclei and moving walls. That slope's relative changes, against those of coercive fields: the changes are 39% off; 12 of 14 go the right way. This met our marks."], "members": [{"member": "Sc", "r²SCAN+rVV10": 94.7, "r²SCAN": 86.7, "PBEsol": 87.6, "LDA": 95.2, "HSE06": 81.6}, {"member": "Y", "r²SCAN+rVV10": 51.3, "r²SCAN": 42.6, "PBEsol": 48.0, "LDA": 54.5, "HSE06": 37.1}, {"member": "Gd", "note": "Its own record lists a doubt. On the free path HSE06 has only a point at the r²SCAN+rVV10 top, and is much lower there. Its own top may lie elsewhere on that path and be higher.", "r²SCAN+rVV10": 49.6, "r²SCAN": 39.3, "PBEsol": 45.6, "LDA": 53.2, "HSE06": 30.6}, {"member": "La", "note": "No value, for a reason that its own record gives."}, {"member": "Lu", "r²SCAN+rVV10": 80.8, "r²SCAN": 71.0, "PBEsol": 74.7, "LDA": 83.5, "HSE06": 60.7}, {"member": "In", "r²SCAN+rVV10": 122.1, "r²SCAN": 111.7, "PBEsol": 112.9, "LDA": 122.8, "HSE06": 107.3}], "agreement": {"margin": 2.0, "all methods": {"on_each_member's_sign": {"agree": 5, "disagree": 0}, "on_each_pair's_order": {"agree": 9, "disagree": 0, "too_close_to_tell": 1}}, "r²SCAN against r²SCAN+rVV10": {"on_each_member's_sign": {"agree": 5, "disagree": 0}, "on_each_pair's_order": {"agree": 9, "disagree": 0, "too_close_to_tell": 1}, "mean_difference": -9.44, "mean_absolute_difference_as_percent_of_the_mean_size": 11.8, "mean_absolute_difference_in_changes_between_members_as_percent_of_their_mean_size": 3.4}, "PBEsol against r²SCAN+rVV10": {"on_each_member's_sign": {"agree": 5, "disagree": 0}, "on_each_pair's_order": {"agree": 9, "disagree": 0, "too_close_to_tell": 1}, "mean_difference": -5.94, "mean_absolute_difference_as_percent_of_the_mean_size": 7.5, "mean_absolute_difference_in_changes_between_members_as_percent_of_their_mean_size": 7.9}, "LDA against r²SCAN+rVV10": {"on_each_member's_sign": {"agree": 5, "disagree": 0}, "on_each_pair's_order": {"agree": 9, "disagree": 0, "too_close_to_tell": 1}, "mean_difference": 2.14, "mean_absolute_difference_as_percent_of_the_mean_size": 2.7, "mean_absolute_difference_in_changes_between_members_as_percent_of_their_mean_size": 4.6}, "HSE06 against r²SCAN+rVV10": {"on_each_member's_sign": {"agree": 5, "disagree": 0}, "on_each_pair's_order": {"agree": 9, "disagree": 0, "too_close_to_tell": 1}, "mean_difference": -16.2, "mean_absolute_difference_as_percent_of_the_mean_size": 20.4, "mean_absolute_difference_in_changes_between_members_as_percent_of_their_mean_size": 10.0}}}, {"quantity": "the polarisation that reverses by the layered hexagonal structure, in μC/cm²", "methods_and_checks": ["DFT, from structures that the learned potential PET-MAD proposed. Each semilocal functional has its own relaxations, and any other method is a single point on those of r²SCAN+rVV10. A film is a bulk cell, strained from its own composition's stress-free wurtzite phase. The nearest checks against measurements follow, for r²SCAN+rVV10. The polarisation, against the remanent one of AlScN, AlBN, AlYN, AlGdN, GaScN and ZnMgO films: 7% off on 15 values (mark 10%); the changes are 37% off; 6 of 6 go the right way. This met our marks."], "members": [{"member": "Sc", "r²SCAN+rVV10": 131.6, "r²SCAN": 131.1, "PBEsol": 131.7, "LDA": 134.2}, {"member": "Y", "r²SCAN+rVV10": 122.1, "r²SCAN": 121.5, "PBEsol": 122.0, "LDA": 124.5}, {"member": "Gd", "r²SCAN+rVV10": 122.5, "r²SCAN": 121.6, "PBEsol": 122.2, "LDA": 124.8}, {"member": "La", "note": "No value, as the reversed state had 1 of its 24 columns turn back."}, {"member": "Lu", "r²SCAN+rVV10": 126.3, "r²SCAN": 125.7, "PBEsol": 126.3, "LDA": 129.0}, {"member": "In", "r²SCAN+rVV10": 137.3, "r²SCAN": 136.2, "PBEsol": 137.0, "LDA": 140.1}], "agreement": {"margin": 0.3, "all methods": {"on_each_member's_sign": {"agree": 5, "disagree": 0}, "on_each_pair's_order": {"agree": 9, "disagree": 0, "too_close_to_tell": 1}}, "r²SCAN against r²SCAN+rVV10": {"on_each_member's_sign": {"agree": 5, "disagree": 0}, "on_each_pair's_order": {"agree": 9, "disagree": 0, "too_close_to_tell": 1}, "mean_difference": -0.74, "mean_absolute_difference_as_percent_of_the_mean_size": 0.6, "mean_absolute_difference_in_changes_between_members_as_percent_of_their_mean_size": 3.8}, "PBEsol against r²SCAN+rVV10": {"on_each_member's_sign": {"agree": 5, "disagree": 0}, "on_each_pair's_order": {"agree": 9, "disagree": 0, "too_close_to_tell": 1}, "mean_difference": -0.12, "mean_absolute_difference_as_percent_of_the_mean_size": 0.1, "mean_absolute_difference_in_changes_between_members_as_percent_of_their_mean_size": 2.8}, "LDA against r²SCAN+rVV10": {"on_each_member's_sign": {"agree": 5, "disagree": 0}, "on_each_pair's_order": {"agree": 9, "disagree": 0, "too_close_to_tell": 1}, "mean_difference": 2.56, "mean_absolute_difference_as_percent_of_the_mean_size": 2.0, "mean_absolute_difference_in_changes_between_members_as_percent_of_their_mean_size": 3.3}}}]}